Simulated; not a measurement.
{"formula": "Mg(ClO3)2·2H2O", "space_group": "P2_1/c", "property": "band gap", "method": {"name": "HSE06, without phonons or spin–orbit coupling, but for the values that name the coupling", "program": "dft"}, "notes": ["HSE06's band edges were sought on its k-mesh, at points where the ground state's bands lie at or near their edges, and where its own levels pointed to a narrower gap. So a place that symmetry doesn't fix is usually taken from those bands, and is only rough.", "Coordinates of k are in the reciprocal axes of the conventional cell."], "values": {"band_gap_eV": 7.26, "gap_type": "indirect", "valence_top_at": "zone-boundary point k = (0.5, 0, 0)", "conduction_bottom_at": "near k = (0.5, 0.39, 0)", "least_direct_gap_eV": 7.4, "least_direct_gap_at": "near k = (0.37, 0.26, 0)", "band_gap_with_spin_orbit_eV": 7.26}, "structure": {"cell": {"a": 6.223, "b": 5.328, "c": 9.78, "beta": 97.26}, "sites": [["Mg", "2a", 0, 0, 0], ["H", "4e", 0.2686, 0.1455, 0.4174], ["H", "4e", 0.3868, 0.2381, 0.0507], ["Cl", "4e", 0.2444, 0.6683, 0.2579], ["O", "4e", 0.0351, 0.6971, 0.3188], ["O", "4e", 0.1978, 0.7602, 0.6099], ["O", "4e", 0.269, 0.2078, 0.9767], ["O", "4e", 0.3939, 0.6384, 0.827]], "relaxed_in": "r²SCAN+rVV10", "starting_structure": "a calculated one from the Materials Project"}, "ground_state": {"method": "r²SCAN+rVV10", "program": "dft", "energy_above_hull_meV_per_atom": 57, "band_gap_eV": 5.94, "magnetic_order": "none"}, "notes_on_the_results": {"notes": ["Spin–orbit coupling doesn't change the gap in r²SCAN on this structure, and so is taken not to change HSE06's."], "on_the_method": {"known_error": "In our tests on 19 crystals other than halides to which it gave over 6 eV, HSE06 missed the measured gap, mostly an edge of absorption, by 0.65 eV on average, and was usually too narrow."}}, "run_times": {"this_property": ["HSE06 single point with band energies (30 atoms, 18 k-points, bands at 8 k-points): 32 s on 16 vCPUs (AMD EPYC).", "r²SCAN single point (30 atoms, 36 k-points): 16 s on 4 vCPUs (AMD EPYC).", "r²SCAN single point (30 atoms, 120 k-points): 11 s on 16 vCPUs (AMD EPYC).", "r²SCAN single point with band energies, 4 runs (30 atoms, 36 k-points): from 8 s (bands at 30 k-points) to 15 s (bands at 53 k-points) on 16 vCPUs (AMD EPYC), summing to 43 s.", "r²SCAN+SOC single point with band energies (30 atoms, 36 k-points, with a search for the band edges over many further k-points): 18 s on 16 vCPUs (AMD EPYC).", "Together these used 29 vCPU-minutes.", "Of these, the runs added for a study of the band edges with spin–orbit coupling (methods run: r²SCAN, r²SCAN+SOC) used 20 vCPU-minutes.", "A calculation may also rest on runs that weren't added for it."]}}